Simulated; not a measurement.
{"formula": "MnTaS4", "space_group": "P2/m", "property": "plasma frequency and Fermi velocity", "method": {"name": "r²SCAN+rVV10", "program": "The DFT code and BoltzTraP2 26.3.1", "known_error": "In our tests on 28 metals, its plasma frequencies missed the measured ones by 13% in the median and were mostly too high, most of all in the magnets Fe and FeSn, at 1.7 and 2.6 times the measured."}, "notes": ["BoltzTraP2 interpolated the bands from 1220 irreducible k-points. The sums over the Fermi surface are at 300 K, without spin–orbit coupling. The plasma frequency is Drude's, unscreened. All electrons are taken to have one mean free path λ, which isn't calculated. Correlations that make electrons heavier are left out.", "These are the figures of the magnetic order that is given, and can change much with that order.", "The remaining notes are on the crystal's structure and ground state.", "Without a U, r²SCAN+rVV10 can turn an insulating sulfide or selenide with moments into a metal, as r²SCAN did GaV₄S₈ in our tests, though most such metals had no gap in HSE06 either.", "r²SCAN+rVV10 can give a metal moments that are too large, or that the real one lacks, and can choose the wrong order."], "values": {"plasma_frequency_eV": 2.26, "rms_fermi_velocity_1e5_m_per_s": 3.7, "resistivity_times_mean_free_path_1e-16_ohm_m2": 38.4, "lowest_plasma_frequency_eV": 1.04, "highest_plasma_frequency_eV": 2.97, "resistivity_times_mean_free_path_along_best_axis_1e-16_ohm_m2": 22.8, "resistivity_times_mean_free_path_along_worst_axis_1e-16_ohm_m2": 140, "spin_polarisation_of_current_percent": 58}, "structure": {"cell": {"a": 5.943, "b": 3.448, "c": 5.755, "beta": 90}, "sites": [["Mn", "1a", 0, 0, 0], ["Ta", "1e", 0.5, 0.5, 0], ["S", "2m", 0.3263, 0, 0.752], ["S", "2n", 0.1675, 0.5, 0.2396]], "relaxed_in": "r²SCAN+rVV10", "starting_structure": "a calculated one from the Alexandria database"}, "ground_state": {"method": "r²SCAN+rVV10", "program": "dft", "energy_above_hull_meV_per_atom": 27, "magnetic_order": "ferromagnetic"}, "notes_on_the_results": {"notes": ["The plasma frequency is 2.97 eV along b, 2.32 at 5° from a and 1.04 at 5° from the normal to the ab plane, with a root mean square of 2.26.", "The resistivity times λ is 22.8 × 10⁻¹⁶ Ω m² along b, 36.9 at 6° from a and 140 at 6° from the normal to the ab plane, with a harmonic mean of 38.4.", "The mean plasma frequency is 2.01 eV for the majority spin and 1.04 eV for the minority spin, which add in squares. In these sums the two spins have 0.20 and 0.08 states per eV and atom, with root-mean-square velocities of 3.92 and 3.11 × 10⁵ m/s. With one relaxation time, the current's spin polarisation is 58%, in favour of the majority spin."]}, "run_times": {"this_property": ["r²SCAN+rVV10 single point with band energies, 6 runs (6 atoms, 720 k-points, spin-polarised): from 15 s (bands at 170 k-points) to 27 s (bands at 610 k-points) on 16 vCPUs (AMD EPYC), summing to 2.1 min.", "BoltzTraP2, band interpolation and Boltzmann transport, 3 runs (6 atoms, 5 bands): from 5 s (170 irreducible k-points) to 9 s (1,220 irreducible k-points) on 4 vCPUs (AMD EPYC), summing to 19 s.", "Together these used 34 vCPU-minutes."]}}